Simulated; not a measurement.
{"formula": "K6CuF12", "space_group": "R-3", "property": "Bader charges", "method": {"name": "r²SCAN, with Bader's analysis of the density", "program": "our DFT code", "known_error": "In our tests on over 100 crystals, our DFT code's and VASP's mean charges of an element differed by 0.01 e in the median, and by about 0.3 e at most, in perchlorates, where our DFT code's match a calculation with all the electrons."}, "notes": ["Sites are numbered by element in the order of the structure's list, and are given only where an element's atoms differ by 0.05 e or more.", "A Bader charge is not an oxidation state: in a salt it's usually smaller, and in an alloy it also counts how the atoms share the space.", "Our own script averages the atoms' charges, and gives any maximum of the density on a bond between two like atoms of a non-metal or metalloid to those atoms.", "The remaining notes are on the crystal's structure and ground state.", "r²SCAN can choose the wrong magnetic order, or give one to a crystal that really has none."], "caution": "The crystal's structure or ground state is in some doubt; see the notes after the results.", "values": {"mean_charges_e": {"K": 0.9, "Cu": 1.75, "F": -0.6}, "charges_of_unlike_sites_e": {"F1": -0.74, "F2": -0.45}, "mean_basin_volumes_Å3": {"K": 19.4, "Cu": 7.2, "F": 16.5}}, "structure": {"cell": {"a": 10.778, "c": 10.213}, "sites": [["K", "18f", 0.0574, 0.486, 0.3292], ["Cu", "3a", 0, 0, 0], ["F", "18f", 0.0328, 0.1606, 0.8959], ["F", "18f", 0.0668, 0.4938, 0.0618]], "relaxed_in": "r²SCAN", "starting_structure": "a calculated one from the Alexandria database"}, "ground_state": {"method": "r²SCAN", "program": "our DFT code", "energy_above_hull_meV_per_atom": 47, "magnetic_order": "ferromagnetic"}, "notes_on_the_results": {"notes": ["The basins leave out 6% of the cell, where the density is under 0.001 electrons per bohr³.", "The remaining notes are on the crystal's structure and ground state.", "Without a U, the gap in r²SCAN of a compound with moments on an open d shell can be several times too narrow."]}, "run_times": {"this_property": ["Our DFT code, r²SCAN single point with Bader charges (19 atoms, 128 k-points, spin-polarised): 14 s on 16 vCPUs (AMD EPYC)."]}}